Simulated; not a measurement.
{"material": "Sc₅Sn₃ on α-Ga₂O₃(0001)", "family": "contacts to zinc oxide and gallium oxide", "design": {"semiconductor": "alpha-Ga2O3", "face": "(0001)", "contact": "Sc5Sn3"}, "name": "Sc₅Sn₃ on α-Ga₂O₃(0001)", "semiconductor": "alpha-Ga2O3", "semiconductor_face": "(0001)", "contact": "Sc5Sn3", "contact_structure": "relaxed from COD 8104090", "contact_space_group": "P6_3/mcm", "spin": "none, so any magnetic order is left out", "terminating_element": null, "segregated_element": null, "method": "Periodic cells of alternating semiconductor and contact, each with two interfaces and its own orientation of the contact, which takes the strain. The learned potential PET-MAD chose each cell's endings and arrangement. Our DFT code then relaxed all but the semiconductor's middle in r²SCAN (PAW, 480 eV). A barrier joins r²SCAN's Fermi level to the bulk's HSE06 band edges through the electrostatic potential in that middle, with spin–orbit coupling in the valence edge. It and the interface energy are means of the cell's two interfaces. The interface energy is against the bulk semiconductor and the strained contact, whose strain energy is the learned potential's, at the chemical potentials given, which are in the middle of any range that is left free, and against the pure element for any added atoms. That with no reservoir has each cell at the potentials that favour it least, of those that the two crystals allow. A relaxation has settled once its forces are under 0.12 eV/Å and the next step promises under 0.03 eV, or once they are under 0.35 eV/Å and two steps have gained under 0.03 eV.", "check_against_measurements": {"summary": "This method failed its comparison with measurements on such contacts. Against published electron barriers of 28 contacts on ZnO and β-Ga₂O₃, it was 0.57 eV off (root mean square), and 0.28 eV too low on average. The difference between two contacts was 0.75 eV off, which is worse than the 0.25 eV of predicting none, as it makes barriers vary with the metal far more than measured ones do. Compounds and interface energies are unchecked. That comparison came before the search was made to favour stoichiometric faces, and a rerun of most of its cases was still worse than predicting none. The calculated gaps of ZnO and β-Ga₂O₃ are only 2.50 and 4.19 eV, against a measured 3.35 (as quoted in Allen's thesis, University of Canterbury, 2008) and 4.88 (as quoted by Mock et al., Physical Review B 96, 245205, 2017), so hole barriers are probably too low. So these values are this method's, and aren't known to be a real contact's.", "properties": {}}, "notes": ["every interface is clean and at 0 K; the search lets the outer 3 to 4 Å of each crystal mix, which for a reactive metal can take up most or all of the contact, as that may be only 11 Å thick", "the search is short and can miss the lowest arrangement, and the barriers have no image lowering or band bending", "the k-mesh is shifted to leave out the zone's centre, so states at a band's very edge aren't sampled; a negative barrier means that the Fermi level lies in the band, and its size is rough", "VASP supplied the band edges' small steps from the k-mesh to the true extrema, and the spin–orbit shift", "in choosing the cells, any more or less O than a stoichiometric face has was priced at whichever end of the semiconductor's range of chemical potentials favours it least"], "caution": "Some of these results are doubtful; see the notes after them.", "electron_barrier_eV": 0.15, "hole_barrier_eV": 4.47, "hse06_band_gap_eV": 4.62, "interface_energy_J_per_m2": -4.51, "interface_energy_with_no_reservoir_J_per_m2": -2.32, "values_are": "means over the cells", "cells_without_a_result": 0, "barrier_standard_error_eV": 0.75, "barrier_standard_error_is": "from the difference between a cell's two interfaces", "chemical_potentials_against_the_elements_eV": {"Ga": -2.59, "O": -1.72, "Sc": -0.66, "Sn": -1.1}, "cells": [{"contact_face": "(0001)", "contact_strains_percent": [2.5, 2.5], "area_angstrom2": 64.5, "formula": "Ga58O97Sc29Sn17", "electron_barrier_eV": 0.15, "hole_barrier_eV": 4.47, "interface_energy_J_per_m2": -4.51, "rough_electron_barriers_at_the_semiconductors_upper_and_lower_faces_from_the_field_in_its_middle_eV": [-0.6, 0.91], "k_mesh": [4, 4, 1], "largest_force_eV_per_angstrom": 0.111, "relaxation_settled": true, "thickest_mixed_layer_angstrom": 5.9, "contact_atoms": 46, "contact_atoms_over_3.6_angstrom_from_the_semiconductors": 13, "structure_from_the_learned_potential": {"lattice_angstrom": [[0.0, 8.633, 0.0], [-7.476, -4.317, 0.0], [1.802, 3.22, 41.51]], "species": ["Sn", "Sn", "Sn", "Ga", "Sn", "Sc", "Sc", "Sn", "Sc", "O", "Sc", "O", "O", "O", "Sc", "O", "Sc", "O", "O", "Sc", "O", "Sc", "Ga", "O", "Ga", "O", "Ga", "O", "O", "O", "O", "O", "O", "O", "Ga", "Ga", "Ga", "Ga", "Ga", "Ga", "O", "O", "O", "O", "O", "O", "O", "O", "O", "Ga", "Ga", "Ga", "Ga", "Ga", "Ga", "O", "O", "O", "O", "O", "O", "O", "O", "O", "Ga", "Ga", "Ga", "Ga", "Ga", "Ga", "O", "O", "O", "O", "O", "O", "O", "O", "O", "Ga", "Ga", "Ga", "Ga", "Ga", "Ga", "O", "O", "O", "O", "O", "O", "O", "O", "O", "Ga", "Ga", "Ga", "Ga", "Ga", "Ga", "O", "O", "O", "O", "O", "O", "O", "O", "O", "Ga", "Ga", "Ga", "Ga", "Ga", "Ga", "O", "O", "O", "O", "O", "O", "O", "O", "O", "Ga", "Ga", "Ga", "Ga", "Ga", "Ga", "O", "O", "O", "O", "O", "O", "O", "O", "O", "Ga", "Ga", "Ga", "Ga", "Ga", "Ga", "O", "O", "O", "O", "O", "O", "O", "O", "O", "Ga", "Ga", "Ga", "Ga", "Sc", "Sc", "O", "O", "Sc", "O", "O", "O", "O", "O", "Sc", "Sc", "Sc", "Ga", "Sc", "O", "Sc", "Sn", "Sn", "Ga", "Sc", "Sc", "Sc", "Sn", "Sn", "Sn", "Sn", "Sn", "Sc", "Sc", "Sn", "Sc", "Sn", "Sc", "Sc", "Sn", "Sn", "Sn", "Sc", "Sc", "Sc", "Sc", "Sc"], "cartesian_positions_angstrom": [[0.202, 1.702, -17.738], [1.748, 6.732, -17.018], [-4.304, -0.692, -16.637], [-2.611, 5.625, -15.806], [-0.957, 1.366, -14.988], [-3.596, 3.099, -14.794], [-5.333, -2.516, -14.427], [-5.404, 0.541, -14.278], [-7.052, 3.088, -14.027], [-5.244, 4.021, -13.908], [-0.725, 3.536, -12.91], [-2.728, 3.729, -12.993], [-5.009, -2.467, -12.411], [-0.219, 7.585, -12.161], [-4.382, 4.274, -12.062], [-6.912, 0.2, -11.681], [-4.959, -0.745, -11.487], [-0.61, 2.208, -11.447], [-2.972, -0.693, -11.237], [-1.219, 0.333, -11.035], [-5.207, 2.775, -11.084], [-7.075, 1.886, -10.693], [-0.101, 2.962, -9.753], [-5.713, -1.185, -9.543], [-2.707, -1.384, -9.454], [-0.83, 7.441, -9.46], [-4.868, 3.003, -9.241], [-0.796, 4.602, -9.136], [-0.879, 1.432, -9.056], [-3.471, 5.652, -9.088], [-3.108, 2.901, -8.992], [-5.796, 4.539, -8.894], [-5.986, 1.556, -8.874], [-3.356, 0.216, -8.885], [-2.402, 4.386, -8.123], [-5.03, 0.012, -8.109], [-7.474, -4.241, -8.06], [-2.511, 1.494, -7.688], [-4.922, 5.668, -7.608], [-7.408, 1.412, -7.525], [-1.671, 5.728, -6.865], [-4.249, -1.347, -6.844], [-1.516, 0.022, -6.786], [-6.495, -0.066, -6.795], [-6.766, 3.015, -6.776], [-6.669, -2.952, -6.764], [-1.659, 3.03, -6.793], [-3.981, 4.326, -6.72], [-4.256, 1.342, -6.744], [0.011, 2.846, -5.861], [-2.5, -1.418, -5.894], [-4.982, 2.89, -5.881], [-4.971, 0.036, -5.288], [-7.481, -4.32, -5.277], [-2.499, 4.286, -5.295], [-3.249, -0.134, -4.527], [-0.754, 1.564, -4.501], [-3.466, 2.87, -4.495], [-5.742, 4.184, -4.516], [-3.241, 5.866, -4.538], [-5.947, -1.393, -4.495], [-0.752, 4.201, -4.533], [-5.771, 1.589, -4.534], [-0.977, 7.193, -4.52], [-2.492, 1.439, -3.657], [-4.984, -2.878, -3.657], [0.0, 5.755, -3.657], [0.0, 2.878, -3.064], [-2.492, -1.439, -3.064], [-4.984, 2.878, -3.064], [-6.72, 0.128, -2.24], [-1.736, 2.75, -2.24], [-6.498, -2.878, -2.24], [-1.736, 0.128, -2.24], [-4.228, -1.567, -2.24], [-1.513, 5.755, -2.24], [-4.228, 4.445, -2.24], [-6.72, 2.75, -2.24], [-4.005, 1.439, -2.24], [-4.984, 0.0, -1.417], [-7.476, -4.316, -1.417], [-2.492, 4.316, -1.417], [-2.492, 1.439, -0.823], [-4.984, 5.755, -0.823], [-7.476, 1.439, -0.823], [-0.757, 1.311, 0.0], [-5.741, -1.311, 0.0], [-0.979, 4.316, 0.0], [-3.249, 5.627, 0.0], [-0.757, 7.322, 0.0], [-3.471, 0.0, 0.0], [-5.741, 1.311, 0.0], [-3.249, 3.006, 0.0], [-5.963, 4.316, 0.0], [0.0, 2.878, 0.823], [-2.492, -1.439, 0.823], [-4.984, 2.878, 0.823], [-4.984, 0.0, 1.417], [-7.476, -4.316, 1.417], [-2.492, 4.316, 1.417], [-4.228, 1.567, 2.24], [-6.72, -0.128, 2.24], [-4.005, -1.439, 2.24], [-6.72, -2.75, 2.24], [-1.736, -0.128, 2.24], [-6.498, 2.878, 2.24], [-1.736, 5.884, 2.24], [-4.228, 4.188, 2.24], [-1.513, 2.878, 2.24], [-2.492, 1.439, 3.064], [-4.984, -2.878, 3.064], [0.0, 5.755, 3.064], [0.0, 2.878, 3.657], [-2.492, -1.439, 3.657], [-4.984, 2.878, 3.657], [-5.755, -1.597, 4.542], [-3.277, 0.116, 4.518], [-5.967, 1.45, 4.514], [-0.777, 7.061, 4.55], [-5.73, 4.449, 4.523], [-0.976, 1.444, 4.522], [-3.258, 2.732, 4.538], [-0.746, 4.443, 4.527], [-3.454, 5.743, 4.517], [-5.01, -0.002, 5.255], [-7.476, -4.317, 5.282], [-2.473, 4.306, 5.278], [-2.527, 1.398, 5.906], [-4.936, -2.928, 5.89], [-0.004, 5.801, 5.919], [-1.722, 2.973, 6.754], [-1.543, -0.026, 6.752], [-6.505, 0.004, 6.745], [-6.695, -3.05, 6.755], [-4.233, 1.33, 6.784], [-4.242, -1.417, 6.851], [-1.718, 5.633, 6.836], [-6.669, 2.977, 6.846], [-4.057, 4.263, 6.862], [0.027, 2.836, 7.434], [-2.49, -1.446, 7.777], [-4.961, 2.846, 7.809], [-4.977, 0.006, 8.034], [-0.072, 0.032, 8.057], [-2.467, 4.217, 8.061], [-3.398, -0.218, 8.993], [-6.076, -1.44, 8.921], [-0.85, 1.572, 9.043], [-0.971, 7.34, 9.056], [-0.813, 4.23, 9.181], [-5.651, 1.45, 9.12], [-3.408, 2.974, 9.208], [-5.922, 4.231, 9.12], [-3.13, 5.66, 9.146], [-4.931, -2.795, 9.287], [-0.013, 5.872, 9.482], [-2.566, 1.172, 9.952], [-0.114, 2.813, 10.362], [-3.123, 4.404, 11.008], [-6.386, 3.973, 11.192], [-4.871, 5.563, 11.165], [-7.008, 2.01, 11.285], [-5.026, 1.172, 11.301], [-6.359, -0.45, 11.461], [-1.503, 3.338, 11.695], [-7.372, -3.013, 11.717], [-4.622, 3.159, 11.977], [-2.208, 5.724, 12.358], [-1.612, 1.59, 12.815], [-0.364, 4.934, 12.628], [-5.683, -2.01, 12.689], [-4.501, 0.286, 13.821], [-4.716, 3.395, 14.074], [-4.552, 5.54, 14.092], [-2.748, 6.539, 14.049], [-0.186, 8.082, 14.668], [0.097, 3.006, 14.864], [-2.299, -2.322, 17.017], [-5.041, -2.316, 16.137], [-0.987, 1.394, 17.21], [-7.006, 0.988, 16.573], [-2.389, 3.802, 15.89], [-3.75, 0.823, 16.229], [1.854, 7.829, 16.952], [1.022, 3.083, 18.663], [-0.477, 7.402, 18.93], [-1.253, 4.561, 19.576], [-5.19, 4.9, 19.509], [-3.412, 2.496, 19.41], [-3.586, -0.528, 18.805], [-3.147, -2.463, 21.042], [-6.061, 1.923, 20.979], [-0.862, 1.418, 20.524], [-0.573, 4.576, 22.591], [1.007, 8.856, 22.39], [-3.389, 0.465, 21.656], [-5.772, -1.301, 21.594], [-3.508, 3.495, 22.362], [-1.588, 7.369, 23.335], [0.485, 2.339, 24.534], [-5.703, 3.27, 25.103]]}, "structure_relaxed_in_r2scan": {"lattice_angstrom": [[0.0, 8.633, 0.0], [-7.476, -4.317, 0.0], [0.777, 2.805, 41.5]], "species": ["Sn", "Sn", "Sn", "Ga", "Sn", "Sc", "Sc", "Sn", "Sc", "O", "Sc", "O", "O", "O", "Sc", "O", "Sc", "O", "O", "Sc", "O", "Sc", "Ga", "O", "Ga", "O", "Ga", "O", "O", "O", "O", "O", "O", "O", "Ga", "Ga", "Ga", "Ga", "Ga", "Ga", "O", "O", "O", "O", "O", "O", "O", "O", "O", "Ga", "Ga", "Ga", "Ga", "Ga", "Ga", "O", "O", "O", "O", "O", "O", "O", "O", "O", "Ga", "Ga", "Ga", "Ga", "Ga", "Ga", "O", "O", "O", "O", "O", "O", "O", "O", "O", "Ga", "Ga", "Ga", "Ga", "Ga", "Ga", "O", "O", "O", "O", "O", "O", "O", "O", "O", "Ga", "Ga", "Ga", "Ga", "Ga", "Ga", "O", "O", "O", "O", "O", "O", "O", "O", "O", "Ga", "Ga", "Ga", "Ga", "Ga", "Ga", "O", "O", "O", "O", "O", "O", "O", "O", "O", "Ga", "Ga", "Ga", "Ga", "Ga", "Ga", "O", "O", "O", "O", "O", "O", "O", "O", "O", "Ga", "Ga", "Ga", "Ga", "Ga", "Ga", "O", "O", "O", "O", "O", "O", "O", "O", "O", "Ga", "Ga", "Ga", "Ga", "Sc", "Sc", "O", "O", "Sc", "O", "O", "O", "O", "O", "Sc", "Sc", "Sc", "Ga", "Sc", "O", "Sc", "Sn", "Sn", "Ga", "Sc", "Sc", "Sc", "Sn", "Sn", "Sn", "Sn", "Sn", "Sc", "Sc", "Sn", "Sc", "Sn", "Sc", "Sc", "Sn", "Sn", "Sn", "Sc", "Sc", "Sc", "Sc", "Sc"], "cartesian_positions_angstrom": [[1.349, 1.273, -17.156], [1.935, 6.931, -17.015], [-3.942, -0.848, -16.45], [-2.165, 5.494, -15.524], [-0.76, 1.11, -14.943], [-3.315, 2.863, -14.707], [-5.108, -2.826, -14.259], [-5.222, 0.207, -14.078], [-6.859, 2.76, -14.144], [-5.034, 3.744, -13.848], [-0.535, 3.268, -12.874], [-2.548, 3.37, -12.874], [-4.811, -2.797, -12.238], [-0.219, 7.19, -12.308], [-4.233, 3.95, -12.003], [-6.849, -0.122, -11.415], [-4.903, -1.067, -11.349], [-0.531, 1.875, -11.418], [-2.887, -0.832, -11.221], [-1.361, 0.169, -12.068], [-5.264, 2.595, -11.031], [-7.104, 1.716, -10.685], [-0.096, 2.815, -9.771], [-5.71, -1.421, -9.279], [-2.53, -1.318, -9.443], [-0.702, 7.192, -9.178], [-4.9, 2.887, -9.225], [-0.771, 4.476, -9.107], [-0.904, 1.445, -8.831], [-3.386, 5.754, -9.005], [-3.138, 2.87, -8.968], [-5.772, 4.453, -8.906], [-5.967, 1.426, -8.857], [-3.365, 0.172, -8.826], [-2.407, 4.371, -8.128], [-5.034, -0.057, -8.052], [-7.458, -4.276, -8.069], [-2.475, 1.473, -7.696], [-4.941, 5.724, -7.727], [-7.457, 1.414, -7.588], [-1.692, 5.673, -6.764], [-4.268, -1.361, -6.737], [-1.517, -0.01, -6.716], [-6.512, -0.03, -6.723], [-6.731, 2.984, -6.723], [-6.647, -2.991, -6.697], [-1.721, 3.027, -6.705], [-3.995, 4.33, -6.72], [-4.227, 1.345, -6.689], [0.002, 2.842, -5.899], [-2.511, -1.43, -5.899], [-4.974, 2.9, -5.88], [-4.987, 0.019, -5.287], [-7.482, -4.324, -5.305], [-2.488, 4.298, -5.316], [-3.256, -0.136, -4.473], [-0.753, 1.559, -4.468], [-3.471, 2.885, -4.453], [-5.747, 4.18, -4.465], [-3.24, 5.88, -4.49], [-5.959, -1.426, -4.461], [-0.757, 4.191, -4.472], [-5.748, 1.57, -4.465], [-0.982, 7.194, -4.468], [-2.492, 1.439, -3.657], [-4.984, -2.878, -3.657], [0.0, 5.755, -3.657], [0.0, 2.878, -3.064], [-2.492, -1.439, -3.064], [-4.984, 2.878, -3.064], [-6.72, 0.128, -2.24], [-1.736, 2.75, -2.24], [-6.498, -2.878, -2.24], [-1.736, 0.128, -2.24], [-4.228, -1.567, -2.24], [-1.513, 5.755, -2.24], [-4.228, 4.445, -2.24], [-6.72, 2.75, -2.24], [-4.005, 1.439, -2.24], [-4.984, 0.0, -1.417], [-7.476, -4.316, -1.417], [-2.492, 4.316, -1.417], [-2.492, 1.439, -0.823], [-4.984, 5.755, -0.823], [-7.476, 1.439, -0.823], [-0.757, 1.311, 0.0], [-5.741, -1.311, 0.0], [-0.979, 4.316, 0.0], [-3.249, 5.627, 0.0], [-0.757, 7.322, 0.0], [-3.471, 0.0, 0.0], [-5.741, 1.311, 0.0], [-3.249, 3.006, 0.0], [-5.963, 4.316, 0.0], [0.0, 2.878, 0.823], [-2.492, -1.439, 0.823], [-4.984, 2.878, 0.823], [-4.984, 0.0, 1.417], [-7.476, -4.316, 1.417], [-2.492, 4.316, 1.417], [-4.228, 1.567, 2.24], [-6.72, -0.128, 2.24], [-4.005, -1.439, 2.24], [-6.72, -2.75, 2.24], [-1.736, -0.128, 2.24], [-6.498, 2.878, 2.24], [-1.736, 5.884, 2.24], [-4.228, 4.188, 2.24], [-1.513, 2.878, 2.24], [-2.492, 1.439, 3.064], [-4.984, -2.878, 3.064], [0.0, 5.755, 3.064], [0.0, 2.878, 3.657], [-2.492, -1.439, 3.657], [-4.984, 2.878, 3.657], [-5.741, -1.57, 4.484], [-3.255, 0.125, 4.484], [-5.97, 1.442, 4.48], [-0.754, 7.068, 4.496], [-5.742, 4.446, 4.488], [-0.982, 1.442, 4.488], [-3.246, 2.752, 4.486], [-0.752, 4.452, 4.485], [-3.465, 5.744, 4.485], [-4.991, 0.002, 5.275], [-7.482, -4.314, 5.303], [-2.48, 4.316, 5.277], [-2.521, 1.422, 5.908], [-4.958, -2.907, 5.882], [0.004, 5.803, 5.911], [-1.714, 3.012, 6.704], [-1.522, 0.006, 6.72], [-6.529, 0.004, 6.718], [-6.71, -3.009, 6.719], [-4.248, 1.35, 6.718], [-4.224, -1.369, 6.741], [-1.728, 5.641, 6.771], [-6.674, 2.997, 6.786], [-4.037, 4.297, 6.779], [0.002, 2.858, 7.502], [-2.483, -1.438, 7.757], [-4.952, 2.879, 7.804], [-4.983, 0.007, 8.02], [-0.046, 0.051, 8.077], [-2.459, 4.268, 8.044], [-3.366, -0.18, 8.894], [-6.034, -1.417, 8.906], [-0.822, 1.626, 8.974], [-0.95, 7.306, 8.961], [-0.775, 4.273, 9.108], [-5.642, 1.467, 9.038], [-3.387, 2.992, 9.093], [-5.907, 4.223, 9.113], [-3.169, 5.698, 9.092], [-4.966, -2.806, 9.372], [0.038, 5.895, 9.492], [-2.603, 1.256, 9.864], [-0.098, 2.846, 10.369], [-3.111, 4.437, 11.062], [-6.348, 3.965, 11.394], [-4.86, 5.604, 11.207], [-6.996, 2.03, 11.254], [-4.96, 1.161, 11.427], [-6.343, -0.462, 11.45], [-1.496, 3.337, 11.63], [-7.4, -2.986, 11.614], [-4.529, 3.185, 11.998], [-2.204, 5.667, 12.363], [-1.614, 1.539, 12.748], [-0.337, 4.942, 12.655], [-5.708, -1.955, 12.784], [-4.256, 0.381, 13.801], [-4.625, 3.402, 14.113], [-4.574, 5.593, 14.144], [-2.741, 6.572, 14.033], [-0.106, 7.778, 14.317], [-0.215, 2.967, 14.88], [-2.369, -2.056, 16.946], [-5.084, -2.237, 16.078], [-1.041, 1.454, 17.326], [-6.996, 0.972, 16.43], [-2.621, 3.887, 16.343], [-3.737, 0.557, 16.316], [1.44, 7.998, 16.78], [0.917, 3.162, 18.85], [-0.599, 7.473, 18.985], [-1.608, 4.595, 19.144], [-5.345, 4.842, 19.386], [-3.516, 2.396, 19.352], [-3.708, -0.569, 18.969], [-3.126, -2.539, 20.98], [-6.144, 1.566, 20.655], [-0.989, 1.545, 20.73], [-0.656, 4.4, 22.408], [0.907, 8.468, 22.239], [-3.623, 0.631, 21.945], [-5.686, -1.542, 21.776], [-3.512, 3.615, 22.447], [-2.107, 7.15, 23.5], [-0.303, 1.823, 24.314], [-6.487, 2.748, 25.114]]}}], "notes_on_the_results": {"notes": ["in cell 1 one or more of the contact's atoms have at least four O neighbours, as in their oxide, which the mixed layer's thickness can miss; the barrier is that of this reacted interface", "in cell 1 the two interfaces together hold much more O than the semiconductor's formula gives, as the search could add and remove atoms; a real contact with less O to draw on could have another barrier", "at electron barriers under 0.27 eV the Fermi level is inside r²SCAN's own conduction band, whose electrons may hold the barrier up", "in its cell the two crystals have mixed, so the interface isn't abrupt: the barrier there is that of the mixed layer found, and not of the contact's own crystal and face, and the interface energy includes the heat of that reaction, as far as this thin cell and short search let it go", "the search could add or remove atoms at the chemical potentials given, as if from a reservoir, and the interface energy includes what that gained; had the two crystals been their only source, with pure elements left over, the same cells would give −2.32 J/m², or less if those elements reacted in turn"]}, "run_times": ["structure search with the learned potential PET-MAD (201 atoms): 644 s on 16 vCPUs (AMD EPYC).", "r²SCAN relaxation in our DFT code (201 atoms): 952 s on 16 vCPUs (Intel Xeon).", "r²SCAN single point in our DFT code (201 atoms): 2,199 s on 16 vCPUs (Intel Xeon)."]}